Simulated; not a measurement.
{"formula": "WO3", "space_group": "P4/nmm", "property": "relaxed structure and formation energy", "method": {"name": "r²SCAN", "program": "our DFT code", "known_error": "On oxides and halides in our tests, it missed measured formation enthalpies by 0.07 eV per atom and volumes by 1% on average. Its competing phases and elements may have used one too. Put on one zero, their energies agreed within 0.13 meV per atom in nine of ten, but about one magnetic run in fifty ended in another state."}, "notes": ["A learned potential took the relaxation's first steps, and DFT finished it. No distortion of lower symmetry was looked for, except any that an order of spins or orbitals brings, so the crystal may be unstable against one.", "The values with spin–orbit coupling rest on a further run, with no atom moved. All the others leave it out. In our tests on six compounds, our DFT code and VASP differed by 0.01 eV per atom on average in the coupling's effect on the formation energy.", "The hull is built from a list of measured and predicted phases of these elements, in the same method. Most of those were relaxed by a learned potential and then loosely by DFT, which in a few left the potential's cell as it was.", "In our tests the cohesive energies of 22 transition metals missed by 0.4 eV per atom on average, and a compound carries its elements' errors in proportion.", "A label such as O1 counts that element's sites, in the structure's order.", "The formation energy is relative to bcc W and O₂ molecules.", "A real form can lie above another if it is made at high pressure or temperature. DFT can also misrank two forms, as r²SCAN puts rutile above anatase, and hcp Co above bcc."], "structure": {"origin_choice": 2, "cell": {"a": 5.3, "c": 3.97}, "sites": [["W", "2c", 0.25, 0.25, 0.0702], ["O", "2c", 0.25, 0.25, 0.5083], ["O", "4d", 0, 0, 0]], "relaxed_in": "r²SCAN", "before_relaxation": {"source": "a calculated one from the Materials Project", "space_group": "P4/nmm", "origin_choice": 2, "cell": {"a": 5.325, "c": 3.944}, "sites": [["W", "2c", 0.25, 0.25, 0.0652], ["O", "2c", 0.25, 0.25, 0.5108], ["O", "4d", 0, 0, 0]]}}, "values": {"formation_energy_eV_per_atom": -2.304, "energy_above_hull_meV_per_atom": 10, "cohesive_energy_eV_per_atom": 6.43, "band_gap_eV": 0.94, "gap_is_direct": true, "least_direct_gap_eV": 0.94, "density_g_per_cm3": 6.9, "volume_Å3_per_atom": 13.94, "magnetic_order": "none", "formation_energy_with_spin_orbit_eV_per_atom": -2.288, "band_gap_with_spin_orbit_eV": 0.89, "least_direct_gap_with_spin_orbit_eV": 0.89, "dimensions_of_bonding": 3, "is_polar": false, "nearest_neighbours_Å": {"W–O": 1.74}, "neighbours": {"W": "6 O (1 at 1.74, 4 at 1.89 and 1 at 2.23 Å) [WO₆ octahedron, uneven bonds, angles 82 to 98°]", "O1": "2 W at 1.74 and 2.23 Å (180° apart)", "O2": "2 W at 1.89 Å (180° apart)"}, "shortest_distances_of_other_pairs_Å": {"W–W": 3.79}, "lowest_mixture_of_other_formulas": [{"formula": "W25O73", "space_group": "P2/c", "share_of_atoms": 0.98, "formation_energy_eV_per_atom": -2.31, "structure_is_from": "the Materials Project"}, {"formula": "O2", "space_group": "C2/m", "share_of_atoms": 0.02, "formation_energy_eV_per_atom": -0.028, "structure_is_from": "the Materials Project"}], "energy_above_that_mixture_meV_per_atom": -39}, "measured": ["The measured melting point is 1746 K (assessed by Kracek, Geological Survey Bulletin 1144-D, 1963).", "Measured on WO3 (monoclinic): band gap 2.6 eV (approximate value).", "Measured on WO3 (P21/c): band gap 2.6 eV.", "Measured on WO3 (P21/c): band gap 2.7 eV.", "Measured on WO3 (P21/c): cohesive energy 2439.8 kJ/mol (atomisation enthalpy at 298 K).", "Measured on WO3 (P21/c): cohesive energy 2439.8 kJ/mol, or 6.3217 eV per atom (standard enthalpy of atomisation at 298 K).", "Measured on WO3 (P21/c): cohesive energy 2439.8 kJ/mol (enthalpy of atomisation at 298.15 K).", "Measured on WO3 (P21/c): density 7.27 g/cm³ (X-ray density).", "Measured on WO3 (P21/c): density 7.16 g/cm³ (specific gravity).", "Measured on WO3 (P21/c): formation enthalpy -201.45 kcal/mol, or -2.1839 eV/atom (298 K, yellow form).", "Measured on WO3 (yellow, P21/c): formation enthalpy -200.8 kcal/mol, or -2.177 eV/atom (298 K).", "Measured on WO3 (P21/c): smallest direct gap 3.5 eV (direct optical gap, photoelectrochemical).", "Measured: volume 13.83 Å³/atom (diffraction)."], "notes_on_the_results": {"notes": ["Through its 6 O, W shares corners with 6 W (W–O–W 180°).", "The strongest bonds, judged by their lengths, form a three-dimensional network, which would be layers without the W–O bonds of 2.23 Å or more.", "The crystal lies 10 meV per atom above another structure of this formula, a measured one (COD 2106293) in space group P-1. That structure has a formation energy of −2.313 eV per atom and 13.4 Å³ per atom, and is listed with 32 atoms in its primitive cell. On its own mesh of k-points, that structure's gap is 2.1 eV in r²SCAN.", "The relaxed crystal is itself among the listed phases, one from the Materials Project, and the Materials Project or the COD lists a sample in its space group.", "No moments survive from a start with parallel spins.", "The band gap is direct, at Z. The conduction bands are as low at Γ, to within 0.01 eV.", "At its size, the gap in r²SCAN is typically 20 to 40% too narrow, by our tests, and can be under half the real one."]}, "run_times": {"relaxation_and_ground_state": ["Our DFT code, r²SCAN single point, 4 runs (8 atoms): from 4 s (350 k-points) to 8 s (72 k-points, spin-polarised) on 4 vCPUs, summing to 24 s.", "Our DFT code, r²SCAN relaxation (8 atoms, 160 k-points, 6 steps): 6 s on 4 vCPUs (AMD EPYC 9R45).", "Our DFT code, r²SCAN single point with band energies, 2 runs (8 atoms, 200 k-points): 7 s (bands at 8 k-points) and 9 s (bands at 129 k-points) on 4 vCPUs (AMD EPYC).", "Our DFT code, r²SCAN+SOC single point with band energies (8 atoms, 175 k-points, bands at 12 k-points): 12 s on 4 vCPUs (AMD EPYC).", "Together these used 3.9 vCPU-minutes."]}}